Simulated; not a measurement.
{"material": "amorphous Ga₀.₈Hf₀.₂O₁.₆ on 4H-SiC", "family": "amorphous insulators on GaN and silicon carbide", "design": {"channel": "4H-SiC", "host": "Ga", "guest": "Hf", "share": 0.2, "nitrogen": 0}, "what": "band alignment of amorphous Ga₀.₈Hf₀.₂O₁.₆ on 4H-SiC(0001)", "method": "The line-up is the mean of 10 stacks in r²SCAN, and the insulator's edges are the median of 6 vibrating cells in dielectric-dependent PBE0. All were quenched with the learned potential PET-MAD. The channel's edges are HSE06's, with spin–orbit coupling. The code is our DFT code, but for the channel's lattice and spin–orbit shift and the permittivity, which are VASP's. The interfaces are abrupt, with no interlayer. A stack has a gap if r²SCAN gives it over 0.3 eV at its one k-point. The others are averaged in, and the barriers are unsound if they are the majority. The optical permittivity is from r²SCAN in VASP.", "check_against_measurements": {"summary": "Barriers for holes were compared with 18 photoemission values from three groups, mostly of simple oxides on GaN. A change of insulator within one group's values was 0.63 eV off, against 1.03 eV for predicting no change, but among the metal oxides alone it was hardly better than predicting no change. Barriers for electrons failed the same check (1.6 eV off, no better than no change), and oxynitrides, the interface's own dipole and the other properties are unchecked.", "properties": {"barrier for holes": {"bar": "missed, with an error in a change of 0.63 eV, where 0.5 was allowed and predicting no change gives 1.03", "least_change_taken_as_resolved": "0.65 eV"}}, "failed": {"barrier for electrons": "an error in a change of 1.63 eV, against a bar of 0.50 and 1.60 for predicting no change"}}, "known_limit": "Against 12 measured cases on GaN and SiC, ten of this method's conduction edges were within about 0.8 eV, as often high as low. MgO's was about 3 eV too low, and that of an oxide of Al and Ti 1.5 eV too high. So a change in the barrier for electrons between insulators was no better than predicting none.", "caveats": ["By our own rule, a cell is partly crystallised if its cations' strongest Bragg peak is over half a perfect crystal's. Glassy ones have 0.15 to 0.4 of it, and some lie between.", "The hybrid's gaps of these glasses can miss those of real films by about 2 eV either way. Silica's is 9.9 eV against a measured 8.9 (Afanas'ev and Stesmans, 2000), and MgO's barriers on GaN are 2.3 eV for holes and 0.1 for electrons, against a measured 1.2 and 2.8 (Supardan and colleagues, 2019)."], "percent_of_stacks_with_a_gap": 100.0, "channel_gap_ev": 3.137, "values": {"electron_barrier_ev": -0.437, "hole_barrier_ev": 2.376, "insulator_gap_ev": 5.076, "density_g_cm3": 5.862, "optical_permittivity": 3.481}, "standard_errors_of_sampling": {"electron_barrier_ev": 0.108, "hole_barrier_ev": 0.1, "insulator_gap_ev": 0.097, "density_g_cm3": 0.096, "optical_permittivity": 0.054}, "partly_crystallised_but_counted_with_the_rest": {"stacks": "0 of 10", "cells_of_the_glass": "0 of 6"}, "definitions": "The barrier for holes is the channel's valence edge less the insulator's, and that for electrons is the insulator's conduction edge less the channel's. By our own rule, the glass's valence edge passes over one filled level for every 20 anions, which in oxides usually puts it 0.2 to 0.7 eV under the highest, and with nitrogen can put it further. Its conduction edge passes over up to as many empty levels that are spread over fewer than ten atoms.", "run_times": ["r²SCAN and HSE06 on the channel's crystal in our DFT code (8 atoms): 8 s on 16 vCPUs (Intel Xeon).", "melt, quench and vibrations of the glass with PET-MAD, 6 runs (117 atoms): 2,492 to 3,789 s each on 4 vCPUs (AMD EPYC).", "r²SCAN relaxation of the glass in our DFT code, 6 runs (117 atoms): 137 to 521 s each on 16 vCPUs (AMD EPYC, Intel Xeon).", "levels of the glass in our DFT code, once with HSE06 and twice with dielectric-dependent PBE0, 6 runs (117 atoms): 489 to 868 s each on 16 vCPUs (AMD EPYC).", "melt and quench of the insulator on the channel with PET-MAD, 10 runs (284 atoms): 675 to 10,077 s each on 16 vCPUs (AMD EPYC, Intel Xeon).", "r²SCAN relaxation of the stack in our DFT code, 10 runs (380 atoms): 184 to 358 s each on 16 vCPUs (AMD EPYC, Intel Xeon)."]}